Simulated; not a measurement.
{"formula": "Na2LiPaS4", "space_group": "P2/m", "property": "refractive index and optical absorption", "method": {"name": "r²SCAN by independent particles, moved to HSE06's gap, without excitons, local fields, phonons or spin–orbit coupling", "program": "dft", "known_error": "In our tests on 54 crystals with direct gaps over 1.2 eV, it missed the refractive index measured below the gap by 3% on average, while Abbe numbers were about a quarter too high, and absorption near the edge was often only half the measured."}, "notes": ["If p, d or f levels of Pa form a band edge, spin–orbit coupling mixes them, which can brighten a weak or forbidden transition, though not one that parity forbids, and can shrink the spread between polarisations. r²SCAN misplaces the f levels of Pa, so the transitions from or to them are unreliable.", "The onsets share the error of HSE06's gap. In our three tests on gaps that end in an empty f level, HSE06 without spin–orbit coupling lay 0 to 1.1 eV above the measured optical gap.", "Coordinates of k are in the reciprocal axes of the conventional cell.", "The remaining notes are on the crystal's structure and ground state.", "Few compounds of Pa have been made, so a missing competing phase is likelier than usual.", "The gap in r²SCAN is typically 20 to 30% too narrow, by our tests.", "With spin–orbit coupling a gap in r²SCAN is usually too narrow, so it needn't be nearer the real one than the gap without."], "caution": "Some of these results are doubtful; see the notes after them.", "values": {"refractive_index_at_long_wavelengths": 2.25, "electronic_permittivity": 5.07, "refractive_index_at_589_nm": 2.39, "refractive_index_at_589_nm_by_polarisation": {"at 48° from c": 2.22, "along b": 2.43, "at 30° from a": 2.51}, "birefringence_at_long_wavelengths": 0.24, "birefringence_at_589_nm": 0.293, "abbe_number": 10, "onset_of_direct_absorption_at_1_per_μm_eV": 2.98, "onset_above_band_gap_eV": 0.2, "onset_of_direct_absorption_at_10_per_μm_eV": 3.15, "direct_absorption_at_589_nm_per_μm": 0, "efficiency_of_an_ideal_solar_cell_0.5_μm_thick_by_direct_absorption_percent": 5.1}, "structure": {"cell": {"a": 6.57, "b": 4.038, "c": 6.88, "beta": 107.8}, "sites": [["Na", "1a", 0, 0, 0], ["Na", "1e", 0.5, 0.5, 0], ["Li", "1f", 0, 0.5, 0.5], ["Pa", "1g", 0.5, 0, 0.5], ["S", "2m", 0.2568, 0, 0.7258], ["S", "2n", 0.262, 0.5, 0.2789]], "relaxed_in": "r²SCAN", "starting_structure": "a calculated one from the Alexandria database"}, "ground_state": {"method": "r²SCAN", "program": "dft", "energy_above_hull_meV_per_atom": 23, "magnetic_order": "none"}, "notes_on_the_results": {"notes": ["Every transition is moved up by 0.95 eV, which makes the least direct gap 2.80 eV, as in HSE06. That is also its band gap, to within 0.02 eV.", "The transition across r²SCAN's least direct gap, at the zone-boundary point k = (0.5, 0.5, −0.5), is weak: its Kane energy 2|p|²/m is 0.03 eV, as a mean over polarisations. The first transition at that point whose mean Kane energy is 1 eV or more lies 2.84 eV higher.", "Some polarisation reaches 1 per μm at 2.86 eV, and at 3.01 eV all of them do, a spread of 0.15 eV. The first polarisation lies at 26° from a and the last at 4° from c, 50° apart.", "Up to 10 eV, the mean ε₂, smoothed by 0.1 eV, has peaks of 5.3 at 4.2 eV, 4.0 at 4.9 eV, 6.6 at 5.9 eV and 6.2 at 6.3 eV.", "Sunlight (AM1.5G) offers 3.2 mA/cm² above the band gap of 2.79 eV, of which a film 500 nm thick on a mirror, with no reflection at its front, absorbs 2.2. With only the radiative loss of a perfect absorber with that gap, a film's efficiency would be 5.1%.", "Spin–orbit coupling, which is left out, narrows the least direct gap by 0.14 eV, and may move the onsets by as much. The Abbe number would be lower, with the edge so near to blue light."]}, "run_times": {"this_property": ["HSE06 single point with band energies (8 atoms, 54 k-points, bands at 11 k-points): 51 s on 16 vCPUs (AMD EPYC).", "r²SCAN single point with independent-particle optics (8 atoms, 96 k-points, 24-point k-mesh for the optics, 75 bands, k·p interpolation between the k-points): 28 s on 4 vCPUs (AMD EPYC).", "r²SCAN single point with independent-particle optics (8 atoms, 96 k-points, 1 k-point for the optics, 26 empty bands): 8 s on 4 vCPUs (AMD EPYC).", "Together these used 16 vCPU-minutes."]}}